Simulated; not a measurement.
{"formula": "YbI2", "space_group": "P-3m1", "property": "Seebeck coefficient against doping and temperature", "of": {"carriers": "holes"}, "method": {"name": "Boltzmann equation at a constant relaxation time, on r²SCAN's bands with spin–orbit coupling and without rVV10", "program": "The DFT code and BoltzTraP2 26.3.1", "known_error": "In our tests on 18 doped crystals with gaps under 1 eV in r²SCAN, it missed 76 measured coefficients by 24 μV/K in the median, and nine in ten by under 100."}, "notes": ["BoltzTraP2 interpolated the bands from 380 k-points that symmetry leaves distinct, and misses further points near the edges by about 1 meV.", "The undoped values hang on the gap, and the coefficient above all on the assumption that electrons and holes have the same relaxation time.", "Each mass is that of one parabolic band with as many holes and the same conductivity or Seebeck coefficient. Those are of the holes alone, and count the undoped crystal's own among them.", "While one sign of carrier conducts, the coefficient depends on how the relaxation time changes with energy, and not on its length. The second set of values has scattering in proportion to the density of states, which in doped crystals missed measurements by more, nearly always falling short, and sometimes had the wrong sign.", "Doping only moves the Fermi level in the static crystal's bands, which is crude at 10²¹ per cm³. Phonon drag and polarons are left out, and whether the crystal can be so doped or so heated isn't calculated.", "The remaining notes are on the crystal's structure and ground state.", "r²SCAN binds trivalent Yb too weakly, by about 0.6 eV for each Yb atom beyond its usual error, and divalent YbCl₂ by 0.4, in our tests against measurement.", "r²SCAN puts ytterbium's filled 4f states too high, so the real gap may be much wider than r²SCAN's.", "The ground state's two gaps alone don't show whether spin–orbit coupling has inverted the bands.", "With spin–orbit coupling a gap in r²SCAN+rVV10 is usually too narrow, unless the bands are inverted, so it needn't be nearer the real one than the gap without."], "caution": "Some of these results are doubtful; see the notes after them.", "structure": {"cell": {"a": 4.402, "c": 6.983}, "sites": [["Yb", "1a", 0, 0, 0], ["I", "2d", "1/3", "2/3", 0.256]], "relaxed_in": "r²SCAN+rVV10", "starting_structure": "a calculated one from the Materials Project"}, "values": {"net_doping_per_cm3": [1e+18, 1e+19, 1e+20, 1e+21], "seebeck_coefficient_microvolt_per_K": {"300 K": [-639, 346, 490, 296], "600 K": [-329, -336, -389, -71], "900 K": [-243, -245, -257, -333]}, "seebeck_coefficient_with_scattering_by_density_of_states_microvolt_per_K": {"300 K": [-660, -761, 200, 230], "600 K": [-274, -282, -348, -511], "900 K": [-198, -199, -211, -302]}, "seebeck_coefficient_by_axis_microvolt_per_K": {"a": {"300 K": [-635, 364, 491, 297], "600 K": [-331, -338, -391, -60], "900 K": [-246, -248, -260, -335]}, "c": {"300 K": [-692, -292, 449, 278], "600 K": [-292, -300, -365, -377], "900 K": [-184, -185, -199, -291]}}, "conductivity_over_relaxation_time_1e18_per_ohm_m_s": {"300 K": [0.0088, 0.0047, 0.036, 0.35], "600 K": [2.2, 2.0, 0.92, 0.25], "900 K": [11, 11, 9.1, 3.0]}, "conductivity_over_relaxation_time_by_axis_1e18_per_ohm_m_s": {"a": {"300 K": [0.012, 0.0068, 0.054, 0.52], "600 K": [3.1, 2.8, 1.3, 0.36], "900 K": [15, 15, 13, 4.3]}, "c": {"300 K": [0.002, 0.00038, 0.0015, 0.014], "600 K": [0.41, 0.38, 0.17, 0.026], "900 K": [1.5, 1.5, 1.3, 0.45]}}, "undoped_seebeck_coefficient_microvolt_per_K": {"300 K": -622, "600 K": -328, "900 K": -243}, "undoped_seebeck_coefficient_with_scattering_by_density_of_states_microvolt_per_K": {"300 K": -576, "600 K": -274, "900 K": -198}, "undoped_seebeck_coefficient_by_axis_microvolt_per_K": {"a": {"300 K": -622, "600 K": -331, "900 K": -246}, "c": {"300 K": -619, "600 K": -292, "900 K": -184}}, "undoped_conductivity_over_relaxation_time_1e18_per_ohm_m_s": {"300 K": 0.023, "600 K": 2.2, "900 K": 11}, "undoped_conductivity_over_relaxation_time_by_axis_1e18_per_ohm_m_s": {"a": {"300 K": 0.031, "600 K": 3.1, "900 K": 15}, "c": {"300 K": 0.0052, "600 K": 0.42, "900 K": 1.5}}, "undoped_carriers_of_each_sign_per_cm3": {"300 K": 4.3e+17, "600 K": 4.6e+19, "900 K": 2.5e+20}, "fermi_level_below_the_valence_band_top_eV": {"300 K": [-0.22, -0.17, -0.11, -0.05], "600 K": [-0.31, -0.3, -0.26, -0.15], "900 K": [-0.37, -0.36, -0.35, -0.25]}, "conductivity_mass_in_electron_masses": {"300 K": [77, 77, 77, 81], "600 K": [190, 190, 190, 200], "900 K": [320, 320, 320, 330]}, "seebeck_mass_in_electron_masses": {"300 K": [22, 22, 22, 21], "600 K": [14, 14, 14, 14], "900 K": [10, 10, 10, 10]}, "highest_power_factor_over_relaxation_time_1e10_W_per_m_K2_s": {"300 K": 3.1}, "doping_at_that_power_factor_per_cm3": {"300 K": 1e+21}, "seebeck_coefficient_at_that_power_factor_microvolt_per_K": {"300 K": 296}, "gap_of_these_bands_eV": 0.37}, "ground_state": {"method": "r²SCAN+rVV10", "program": "dft", "energy_above_hull_meV_per_atom": 0, "magnetic_order": "none"}, "notes_on_the_results": {"notes": ["The undoped crystal's own electrons and holes change the coefficient by 10 μV/K or more up to 10¹⁹ per cm³ at 300 K, up to 10²¹ at 600 K and up to 10²¹ at 900 K, and the second set's often at heavier doping and lower temperature too. Those values, of which some even have their sign reversed, hang on the gap, and on giving electrons and holes the same relaxation time. r²SCAN usually makes a gap too narrow. HSE06 gives these bands a gap of 2.43 eV.", "The holes are so heavy that they may hop rather than move in bands, which the calculation assumes.", "The bands have a gap of 0.37 eV, against a gap of 0.88 eV without spin–orbit coupling. r²SCAN puts empty f bands too low and filled ones too high, so these results would be unreliable if the narrow f bands of Yb lay near a band edge, which this calculation doesn't tell.", "Within 0.3 eV of their top, the valence bands have maxima at Γ (one valley), at Γ (one valley, shared by 2 bands, 0.03 eV lower) and at A (one valley, 0.09 eV lower). Valleys with a barrier of under 15 meV between them count as one.", "The holes are so heavy that their band is probably the f band of Yb, so these values are unreliable.", "The values without an axis are for grains of all orientations side by side. It can conduct under 5% as well along c as it does at best, so the coefficient there is of little use, and a few carriers of the other sign can set it.", "The highest power factor is sought among the dopings of 10¹⁷ to 10²¹ per cm³ that give the coefficient the carriers' own sign, and leave the Fermi level within 0.5 eV of the gap. At 300 K it is still rising at one of those limits. At 600 and 900 K there is no such doping."]}, "run_times": {"this_property": ["r²SCAN single point, 2 runs (3 atoms): 5 s (100 k-points) and 6 s (450 k-points) on 4 vCPUs (AMD EPYC).", "r²SCAN single point with band energies, 3 runs (3 atoms, 240 k-points): from 4 s (bands at 22 k-points) to 8 s (bands at 142 k-points) on 4 vCPUs (AMD EPYC), summing to 16 s.", "r²SCAN+SOC single point with band energies (3 atoms, 240 k-points, bands at 54 k-points): 26 s on 4 vCPUs (Intel Xeon).", "r²SCAN+SOC single point with band energies, 2 runs (3 atoms, 240 k-points): 8 s (bands at 212 k-points) and 23 s (bands at 154 k-points) on 16 vCPUs.", "BoltzTraP2, band interpolation and Boltzmann transport (3 atoms, 5 bands, 380 irreducible k-points): 6 s on 4 vCPUs (AMD EPYC).", "BoltzTraP2, band interpolation and search for valleys (3 atoms, 5 bands, 380 irreducible k-points): 4 s on 4 vCPUs (AMD EPYC).", "Together these used 12 vCPU-minutes."]}}